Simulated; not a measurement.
{"formula": "Pb3PoO4Br2", "space_group": "Amm2", "property": "relaxed structure and formation energy", "method": {"name": "r²SCAN", "program": "dft", "known_error": "On oxides and halides in our tests, it missed measured formation enthalpies by 0.07 eV per atom and volumes by 1% on average."}, "notes": ["A learned potential took the relaxation's first steps, and DFT finished it. No distortion of lower symmetry was looked for, except any that an order of spins or orbitals brings, so the crystal may be unstable against one.", "The values with spin–orbit coupling rest on a further run, with no atom moved. All the others leave it out. In our tests on four compounds of Pb, formation energies lay 0.12 eV per atom below measured enthalpies on average without the coupling, and 0.03 below with it.", "The hull is built from a list of measured and predicted phases of these elements, in the same method. Most of those were relaxed by a learned potential and then loosely by DFT, which in a few left the potential's cell as it was.", "Without spin–orbit coupling, which lowers free atoms of Tl, Pb, Bi and Po, the cohesive energy is too high.", "The density takes Po's mass number as 209.", "A label such as Pb1 counts that element's sites, in the structure's order.", "Our list of phases has no other structure of this formula, so none was compared.", "Nearly all the compounds of Po from which the hull is built are copies of like elements' compounds, so a missing competing phase is likelier than usual.", "Polonium has no stable isotope, so this crystal is radioactive.", "Without spin–orbit coupling, the gap in r²SCAN of a compound of Pb, Bi or Po can be far wider than the real one, as it is in PbTe and Bi₂Te₃.", "With spin–orbit coupling a gap in r²SCAN is usually too narrow, so it needn't be nearer the real one than the gap without."], "values": {"formation_energy_eV_per_atom": -1.25, "energy_above_hull_meV_per_atom": 0, "cohesive_energy_eV_per_atom": 3.71, "band_gap_eV": 2.09, "gap_is_direct": false, "least_direct_gap_eV": 2.47, "density_g_per_cm3": 8.29, "volume_Å3_per_atom": 21.12, "magnetic_order": "none", "formation_energy_with_spin_orbit_eV_per_atom": -1.102, "band_gap_with_spin_orbit_eV": 1.8, "least_direct_gap_with_spin_orbit_eV": 2.21, "dimensions_of_bonding": 3, "is_polar": true, "nearest_neighbours_Å": {"Po–O": 2.12, "Pb–O": 2.41, "Pb–Br": 3.35}, "neighbours": {"Pb1 and Pb3": "4 O at 2.41 to 2.42 Å and 4 Br at 3.50 to 3.55 Å", "Pb2": "4 O at 2.49 Å and 4 Br (2 at 3.35 and 2 at 3.39 Å) [PbO₄Br₄ square antiprism]", "Po": "4 O at 2.12 Å [PoO₄, all to one side, with angles of 79 and 128°]", "O": "1 Po at 2.12 Å and 3 Pb (1 at 2.41, 1 at 2.42 and 1 at 2.49 Å)", "Br1 and Br2": "6 Pb at 3.35 to 3.55 Å"}, "shortest_distances_of_other_pairs_Å": {"Pb–Po": 3.63, "Pb–Pb": 3.87}, "lowest_mixture_of_other_formulas": [{"formula": "Pb3O2Br2", "space_group": "Pnma", "share_of_atoms": 0.7, "formation_energy_eV_per_atom": -1.254, "structure_is_from": "the Materials Project"}, {"formula": "PoO2", "space_group": "Pbca", "share_of_atoms": 0.3, "formation_energy_eV_per_atom": -1.09, "structure_is_by_analogy": true}], "energy_above_that_mixture_meV_per_atom": -46}, "structure": {"cell": {"a": 5.688, "b": 5.689, "c": 13.05}, "sites": [["Pb", "2a", 0, 0, 0], ["Pb", "2a", 0, 0, 0.2988], ["Pb", "2b", 0.5, 0, 0.5007], ["Po", "2b", 0.5, 0, 0.8272], ["O", "8f", 0.2631, 0.2363, 0.8987], ["Br", "2a", 0, 0, 0.6572], ["Br", "2b", 0.5, 0, 0.1633]], "relaxed_in": "r²SCAN", "before_relaxation": {"source": "a guess, made by putting other elements into another crystal's structure, with its cell estimated from like compounds, by learned potentials and a fit to DFT's volumes", "space_group": "Amm2", "cell": {"a": 5.673, "b": 5.682, "c": 13.183}, "sites": [["Pb", "2a", 0, 0, 0], ["Pb", "2a", 0, 0, 0.2978], ["Pb", "2b", 0.5, 0, 0.5005], ["Po", "2b", 0.5, 0, 0.828], ["O", "8f", 0.2623, 0.2371, 0.8995], ["Br", "2a", 0, 0, 0.6598], ["Br", "2b", 0.5, 0, 0.1656]]}}, "notes_on_the_results": {"notes": ["Through its 4 O and 4 Br, Pb1 shares faces with 5 Pb, edges with 2 Pb and 2 Po, and corners with 8 Pb. Through its 4 O and 4 Br, Pb2 shares a face with 1 Pb, edges with 8 Pb, and corners with 8 Pb and 4 Po. Through its 4 O and 4 Br, Pb3 shares faces with 4 Pb, edges with 6 Pb and 2 Po, and corners with 4 Pb. Through its 4 O, Po shares edges with 4 Pb, and corners with 4 Pb.", "The formation energy is relative to fcc Pb, simple cubic Po, O₂ molecules and solid Br₂.", "The PoO₂ in the mixture lies 73 meV per atom below a measured form, which is in space group Fm-3m (COD 1534201).", "The relaxed crystal is itself among the listed phases, one built by analogy with a form of Pb₃TeBr₂O₄.", "No moments survive from a start with parallel spins.", "The band gap is indirect, from a point near k = (0.5, 0.55, 0.01) to Γ. The least direct gap lies at Γ. Here k is in the reciprocal axes of the conventional cell."]}, "run_times": {"relaxation_and_ground_state": ["The learned potential PET-MAD, first guess at the structure, which DFT may not use (10 atoms): 14 s on 4 vCPUs (Intel Xeon).", "r²SCAN single point, 2 runs (10 atoms): 11 s (36 k-points) and 48 s (48 k-points, spin-polarised) on 4 vCPUs (Intel Xeon).", "r²SCAN relaxation (10 atoms, 48 k-points, 11 steps): 2.6 min on 4 vCPUs (Intel Xeon).", "r²SCAN relaxation (10 atoms, 200 k-points, 2 steps): 13 s on 16 vCPUs (AMD EPYC).", "r²SCAN single point with band energies, 2 runs (10 atoms, 48 k-points): 18 s (bands at 59 k-points) and 29 s (bands at 10 k-points) on 4 vCPUs.", "r²SCAN+SOC single point with band energies, 2 runs (10 atoms, 36 k-points): 31 s (bands at 11 k-points) and 4.3 min (with a search for the band edges over many further k-points) on 16 vCPUs (Intel Xeon).", "Together these used 99 vCPU-minutes."]}}